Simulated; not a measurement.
{"formula": "SrFeOS", "space_group": "P2_1/m", "property": "altermagnetism and spin splitting", "method": {"name": "r²SCAN", "program": "dft", "known_error": "Its classing of a given order agreed with a second analysis for all 137 antiferromagnets in our tests, so it is as sure as the calculated order and structure."}, "notes": ["These values belong to the calculated collinear order, which may well not be the real one, and another order would have others.", "In the calculated order, spins are opposed in all of the Fe–Fe pairs at 2.95 Å and in none at 3.23 Å. The real crystal's pattern can be another.", "The remaining notes are on the crystal's structure and ground state.", "r²SCAN can choose the wrong magnetic order, or give one to a crystal that really has none.", "r²SCAN puts the magnetic metals Cr, Fe and Co too low in energy beside many of their compounds, so this crystal's energy above the hull may be too high."], "caution": "The crystal's structure or ground state is in some doubt; see the notes after the results.", "values": {"is_altermagnet": false, "largest_spin_moment_within_a_sphere_μB": 3.21}, "structure": {"cell": {"a": 3.746, "b": 4.471, "c": 8.614, "beta": 96.86}, "sites": [["Sr", "2e", 0.1865, 0.25, 0.3108], ["Fe", "2e", 0.2647, 0.25, 0.9417], ["O", "2e", 0.7853, 0.25, 0.0307], ["S", "2e", 0.295, 0.25, 0.6641]], "relaxed_in": "r²SCAN", "starting_structure": "a calculated one from the Open Quantum Materials Database"}, "ground_state": {"method": "r²SCAN", "program": "dft", "energy_above_hull_meV_per_atom": 220, "magnetic_order": "antiferromagnetic", "kind_of_order_is_decided_in_this_method": false}, "notes_on_the_results": {"notes": ["It isn't an altermagnet, since a translation takes one spin's atoms to the other's, which makes the two spins' bands the same at every k-point. None of the orders that were searched is one.", "The remaining notes are on the crystal's structure and ground state.", "The crystal's relaxation began in space group P4/nmm with 8 atoms in the primitive cell, and didn't keep that symmetry.", "The magnetic order is undecided, since the states that were compared may fill their orbitals differently.", "Against the structure on which the magnetic orders were first compared, the lowest one's relaxation strains the crystal by up to 12.2% and shifts atoms by up to 0.30 Å.", "Without a U, the gap in r²SCAN of a compound with moments on an open d shell can be several times too narrow."]}}